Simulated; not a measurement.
{"formula": "Ti2AuZn", "space_group": "P4/mmm", "property": "Bader charges", "method": {"name": "r²SCAN, with Bader's analysis of the density", "program": "our DFT code", "known_error": "In our tests on over 100 crystals, our DFT code's and VASP's mean charges of an element differed by 0.01 e in the median, and by about 0.3 e at most, in perchlorates, where our DFT code's match a calculation with all the electrons."}, "notes": ["A Bader charge is not an oxidation state: in a salt it's usually smaller, and in an alloy it also counts how the atoms share the space.", "Our own script averages the atoms' charges, and gives any maximum of the density on a bond between two like atoms of a non-metal or metalloid to those atoms.", "Electrons between the atoms, as in an electride, count as an atom's unless the density has a maximum there.", "The values leave out spin–orbit coupling.", "The remaining notes are on the crystal's structure and ground state.", "r²SCAN can give a metal moments that are too large, or that the real one lacks, and can choose the wrong order."], "values": {"mean_charges_e": {"Ti": 1.17, "Au": -1.81, "Zn": -0.53}, "mean_basin_volumes_Å3": {"Ti": 11.6, "Au": 24.8, "Zn": 16.5}}, "structure": {"cell": {"a": 4.012, "c": 4}, "sites": [["Ti", "2e", 0, 0.5, 0.5], ["Au", "1a", 0, 0, 0], ["Zn", "1c", 0.5, 0.5, 0]], "relaxed_in": "r²SCAN", "starting_structure": "a calculated one from the Alexandria database"}, "ground_state": {"method": "r²SCAN", "program": "our DFT code", "energy_above_hull_meV_per_atom": 4, "magnetic_order": "antiferromagnetic"}, "run_times": {"this_property": ["Our DFT code, r²SCAN single point with Bader charges (8 atoms, 1,728 k-points, spin-polarised): 34 s on 16 vCPUs (AMD EPYC)."]}}